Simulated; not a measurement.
{"formula": "Ti3CoPt2", "space_group": "P4/mmm", "property": "magnetic ground state among collinear orders", "method": {"name": "r²SCAN", "program": "dft", "known_error": "On metals of V to Ni other than oxides and halides in our tests, it told rightly whether a magnet has a net moment or is an antiferromagnet in 82 of 96, made strong magnets' net moments 14% too large on average, and gave moments to 13 of 22 that have no magnetic order. Its competing phases and elements may have used any of our builds. Put on one zero, their energies agreed within 0.13 meV per atom in nine of ten, but about one magnetic run in fifty ended in another state."}, "notes": ["The moments are spins alone, and a site's is that within a sphere whose radius is about 0.4 of its atom's shortest bond.", "A label such as Ti1 counts that element's sites, in the structure's order.", "The values with spin–orbit coupling rest on a further run, with no atom moved and the spins started along c. All the others leave it out.", "The polarisation is averaged over about 0.1 eV.", "Moments that are too large can reverse the polarisation's sign, as they do in iron.", "r²SCAN puts the magnetic metals Cr, Fe and Co too low in energy beside many of their compounds, so one that has been made can seem unstable, most of all where that element is among its competing phases.", "In our tests r²SCAN made most magnetic metals' net moments too large, a few by over half. A weak moment can be several times too large, and even a large one may not be real."], "caution": "Some of these results are doubtful; see the notes after them.", "values": {"magnetic_order": "ferromagnetic", "kind_of_order_is_decided_in_this_method": false, "net_moment_μB_per_formula_unit": 2.04, "magnetisation_T": 0.27, "site_moments_μB": {"Ti1": 0.81, "Ti2": -0.12, "Co": 1.44}, "spin_polarisation_at_fermi_level_percent": 35, "with_spin_orbit": {"sizes_of_spin_moments_μB": {"Ti": {"from": 0.2, "to": 0.83}, "Co": 1.45}, "net_spin_moment_μB_per_formula_unit": 1.88}, "without_it_on_the_same_k_points": {"sizes_of_spin_moments_μB": {"Ti": {"from": 0.2, "to": 0.83}, "Co": 1.46}, "net_spin_moment_μB_per_formula_unit": 1.89}, "list_of_orders": [{"order": "parallel spins", "energy_meV_per_magnetic_atom": 0}, {"order": "spins opposed in none of the Ti1–Ti1 pairs at 2.89 Å, none of the Co–Co pairs at 2.89 Å and half of the Co–Ti1 pairs at 5.66 Å (0.6 μB on Ti)", "energy_meV_per_magnetic_atom": 4.2}, {"order": "spins opposed in 1/4 of the Ti1–Ti1 pairs at 2.89 Å, 1/4 of the Co–Co pairs at 2.89 Å and 1/4 of the Co–Ti1 pairs at 5.66 Å", "energy_meV_per_magnetic_atom": 11.9}]}, "structure": {"cell": {"a": 2.894, "c": 10.559}, "sites": [["Ti", "1a", 0, 0, 0], ["Ti", "2g", 0, 0, 0.3547], ["Co", "1d", 0.5, 0.5, 0.5], ["Pt", "2h", 0.5, 0.5, 0.183]], "relaxed_in": "r²SCAN", "starting_structure": "a calculated one from the Alexandria database"}, "ground_state": {"method": "r²SCAN", "program": "dft", "energy_above_hull_meV_per_atom": 55}, "notes_on_the_results": {"notes": ["By their coarse meshes of k-points, the list's energies can be several meV off.", "The magnetic order is undecided, since the lowest states are too close to rank with confidence. One of them has opposed spins and no net moment, and the values are for another.", "This is the lowest state found from nine collinear starts. The list's distances and energies, per magnetic atom, are from rougher runs with fewer k-points, on the structure relaxed from parallel spins. With the two compared states relaxed and with the full k-points, the best other state lies 2.3 meV per magnetic atom higher. The list leaves out further states, from +24 up. The atoms that count as magnetic here are 1/3 of the Ti and all of the Co."]}}